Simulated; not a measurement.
{"formula": "K2TbYTe4", "space_group": "P2/m", "property": "band gap", "method": {"name": "HSE06, without phonons or spin–orbit coupling, but for the values that name the coupling", "program": "our DFT code", "known_error": "In our tests on six semiconductors with 4f electrons in the core, HSE06's gap was narrower than the measured one, mostly an edge of absorption, by 0.35 eV on average and by up to 0.6."}, "notes": ["Real 4f levels can lie within the gap, and absorb light below it.", "Coordinates of k are in the reciprocal axes of the conventional cell.", "The remaining notes are on the crystal's structure and ground state.", "Tb is calculated as trivalent, with its 4f electrons held in the core, so their moment and levels are left out. Its PAW file is pslibrary's, regenerated with an added f projector that was set by agreement with VASP.", "The ground state's values with spin–orbit coupling are our DFT code's without it, plus the changes that VASP finds in r²SCAN, since our DFT code can't add it with our PAW files that hold 4f electrons in the core."], "caution": "The crystal's structure or ground state is in some doubt; see the notes after the results.", "values": {"band_gap_eV": 1.93, "gap_type": "direct", "valence_top_at": "Γ", "conduction_bottom_at": "Γ", "least_direct_gap_eV": 1.93, "band_gap_with_spin_orbit_eV": 1.63, "least_direct_gap_with_spin_orbit_eV": 1.63}, "structure": {"cell": {"a": 7.736, "b": 4.467, "c": 8.502, "beta": 107.66}, "sites": [["K", "1a", 0, 0, 0], ["K", "1e", 0.5, 0.5, 0], ["Tb", "1f", 0, 0.5, 0.5], ["Y", "1g", 0.5, 0, 0.5], ["Te", "2m", 0.2378, 0, 0.7123], ["Te", "2n", 0.263, 0.5, 0.288]], "relaxed_in": "r²SCAN+rVV10", "starting_structure": "a calculated one from the Alexandria database"}, "ground_state": {"method": "r²SCAN+rVV10", "program": "our DFT code", "energy_above_hull_meV_per_atom": 0, "band_gap_eV": 1.56, "band_gap_with_spin_orbit_eV": 1.26, "magnetic_order_without_4f_moments": "none"}, "notes_on_the_results": {"notes": ["The conduction bands are as low at the zone-boundary point k = (0.5, 0.5, −0.5), to within 0.01 eV.", "The gap with spin–orbit coupling is HSE06's, less the 0.30 eV that the coupling takes from the gap in VASP's r²SCAN on this structure. That is only an estimate, and may be too wide, since VASP's band edges weren't searched for. The least direct gap with it is estimated in the same way. The coupling can't be added in our DFT code, since our PAW files with 4f electrons in the core are only scalar-relativistic.", "The remaining notes are on the crystal's structure and ground state.", "The ground state's band edges weren't searched for again with spin–orbit coupling, so its gap with that may be too wide."]}, "run_times": {"this_property": ["Our DFT code, HSE06 single point with band energies (8 atoms, 45 k-points, bands at 4 k-points): 2.7 min on 16 vCPUs (Intel Xeon)."]}}